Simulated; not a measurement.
{"property": "binding of a point defect to a dislocation", "host": "GaSb", "host_structure": "zinc-blende", "dislocation": "90° Shockley partial", "burgers_vector": "1/6⟨112⟩, 2.50 Å long", "line": "⟨110⟩", "glide_plane": "{111}", "core": "Ga core", "form": "glide set, with the double-period reconstruction", "defect": "Fe in place of Ga", "series": ["Substitutes for Ga, and its vacancy, at the 90° Shockley partial (Ga core; double period) in GaSb, by defect", "Fe in place of Ga at the dislocations of GaSb, by dislocation"], "definition": "The defect's energy in the perfect crystal less that at its best place found at the core, each over the same cell without it, so that a positive value means attraction. The defect is defined by the atoms added and removed, and may take any shape. The main value has the Fermi level at the middle of each method's own gap, and on each side the charge that HSE06 makes stable there, among those found. The cores' own bands keep their filling.", "cell": "A periodic cell of 576 atoms, 17.3 Å long along the line, has two straight dislocations of opposite sign, joined by a ribbon of intrinsic stacking fault. Each lies 21 Å from the nearest other, and the cell was strained to cancel its mean stress, except along the line. The two cores are chemically unlike, and can carry opposite charges, which shifts each one's electrostatic potential. One dislocation takes the defect.", "method": "Plane-wave PAW DFT in our DFT code, at 0 K, with no vibrations or spin–orbit coupling. Every run has a cutoff of 330 eV (the middle of its fade, and below the program's default for many elements), with our DFT code's larger frozen core for Sb, and Gaussian smearing of 0.01 eV. r²SCAN relaxed the structures, at its own lattice. The values in HSE06 and a dielectric-dependent r²SCAN hybrid (6.4% exact exchange, which is 1/ε∞ in r²SCAN) are single points on those. Each supercell's energy follows our DFT code's search for lower electronic states, magnetic ones included. The exceptions are these runs, which lacked the memory for it, and began from r²SCAN's moments, or had no spin where it had none: HSE06 in the perfect crystal, at the charge 0. Of those, each open shell was also run with its total moment 2 μB higher, and where possible lower, and takes the lowest energy. The reference is a perfect supercell of 576 atoms with the same length along the line. Forces are under 0.02 eV/Å, at the k-point (¼, ¼, ¼). Charged cells have Kumagai and Oba's correction, with r²SCAN's static permittivity (a mean of 16.8), and the two cells are aligned by the potential at the atoms farthest from the cores. A charge counts only where our own test finds its carriers bound to the defect, and not spread through the cell or along a core. A carrier that only a hybrid's own relaxation would trap is missed.", "search": "At the core the learned potential PET-OMat made 64 relaxations, from unlike sites and from random leaps. At each charge of the main search another learned potential relaxed 44 starts. DFT relaxed 16 structures: the lowest of those and some sites picked for their strain or bonding, and at other charges its own lowest and some with a bond opened. The perfect crystal was searched likewise, with 6 in DFT.", "known_errors": "This kind of calculation missed its small check against measurements. In Si, r²SCAN binds neutral O 44% and neutral B 90% more strongly than measured, and neutral Au 53% more weakly, though measurements average over sites. A weaker check of sites, mostly against images of nitride alloys, passed with 9 of 10: in eight cases in GaN, AlN and diamond (four from one experiment) r²SCAN puts the solute on the observed side of the core, as its size alone would, and in GaN it picks the dislocation that gathers more Al, but not the one that gathers more Mg. Binding energies in other hosts, and the charge levels, are unchecked. In 15 repeats, a cell with 1.8 times the atoms changed r²SCAN's binding by 0.025 eV (3%) on average, and by up to 0.08 eV (20%) for a charged dopant in GaAs. In 5, a longer line changed it by 0.016 eV (1%) on average. In 29 random cases, two searches from different seeds, one twice as wide and neither with exchanges of atoms, gave main values within 0.05 eV in 25. For a vacancy and an interstitial in SiC they differed by 0.6 and 0.7 eV (19 and 66%). In 6 cases the energy at some charge differed by over 0.1 eV, so the other charges and the levels are less sure. On 67 bindings in 14 semiconductors, r²SCAN in VASP differed by 0.024 eV (2%) on average, and at most by 0.18 eV (43%), for Cu in InP. That leaves out five in which VASP ended in another spin state, and those in which it gave no value. In 58 tests of r²SCAN, PBEsol and RPBE on small cells, these settings gave forces within 0.5% of those at 600 eV with the default cores.", "doubts": ["A charged defect's binding here includes the electrostatic potential of a charged line, which depends on the distance to the other core, and in a real crystal on its screening.", "Some of these results are doubtful; see the notes after them."], "charge": {"at_the_core": -1, "in_the_perfect_crystal": -1}, "binding_energy_eV": {"r²SCAN": 0.09, "HSE06": 0.1, "dielectric-dependent r²SCAN hybrid": 0.1}, "agreement": "All find attraction. They span 0.01 eV, or 10% of their mean size.", "by_charge": {"+1": {"r²SCAN at the core": "1 Ga + 4 Sb at 2.58–3.07 Å, 4.0 μB", "r²SCAN in the perfect crystal": "leaves holes in a band"}, "0": {"r²SCAN at the core": "4 Sb at 2.64–2.68 Å, 3.0 μB", "r²SCAN in the perfect crystal": "4 Sb at 2.62 Å, 5.0 μB", "binding_eV": {"r²SCAN": 0.16}}, "−1": {"r²SCAN at the core": "4 Sb at 2.64–2.69 Å, 4.0 μB", "r²SCAN in the perfect crystal": "4 Sb at 2.61 Å, 4.0 μB", "binding_eV": {"r²SCAN": 0.09, "HSE06": 0.1}}}, "charge_levels": {"about": "Transitions between the charges that count, in eV above the perfect crystal's valence edge, so with no shallow, hydrogen-like ones. HSE06 has only the charges that r²SCAN makes stable, or nearly so, in or near its gap, at the core or in the crystal. The core's are given only within the window in which the clean core stays neutral, as judged by the clean array's bands and by opening a bond to trap two carriers.", "r²SCAN": {"crystal's_gap": 0.42, "in_the_perfect_crystal": {"0/−1": 0.12}, "window": [0.07, 0.37], "at_the_core": {"0/−1": 0.2}, "binding_eV_with_the_Fermi_level_at_the_window's_ends": [0.16, 0.09]}, "HSE06": {"crystal's_gap": 0.78, "in_the_perfect_crystal": "none found", "window": [0.1, 0.68], "at_the_core": {"+1/0": 0.16, "0/−1": 0.24}, "binding_eV_with_the_Fermi_level_at_the_window's_ends": [0.3, 0.1]}}, "by_place": {"about": "r²SCAN's binding at each unlike place that it relaxed, with the charge 0 there and in the perfect crystal.", "columns": ["x from the core's middle (Å)", "y", "the clean site's volume (% over the crystal's)", "nearest atoms", "binding (eV)"], "rows": [[-0.1, -3.2, 6.4, "4 Sb at 2.64–2.68 Å, with 3 μB, for 5 in the crystal", 0.16], [2.6, 0.2, -0.6, "1 Ga + 4 Sb at 2.50–3.07 Å, with 3 μB, for 5 in the crystal", 0.15], [-1.0, 0.3, -3.6, "1 Ga + 3 Sb at 2.53–2.73 Å, with 3 μB, for 5 in the crystal", 0.13], [-0.8, 0.3, -4.4, "1 Ga + 3 Sb at 2.54–2.66 Å, with 3 μB, for 5 in the crystal", 0.09], [0.7, 0.3, -3.6, "1 Ga + 3 Sb at 2.55–2.66 Å, with 3 μB, for 5 in the crystal", 0.07], [10.1, -10.5, 0.1, "4 Sb at 2.61–2.62 Å", 0.01, "between the dislocations"], [2.4, 3.8, -5.5, "4 Sb at 2.58–2.60 Å", -0.05]]}, "structures_in_r²SCAN": {"about": "Of the main states. Atoms are given in Å from the guest, with z along the line, and at the core y normal to {111}. The crystal's nearest neighbours are 2.66 Å apart. A Löwdin charge depends on its basis, and suits only a comparison of the two places.", "clean_core": {"period_ang": 8.67, "in_8.67_ang_of_line": {"rings_of_3_4_5_or_7_atoms": {"5": 4, "7": 8}, "atoms_without_their_four_usual_neighbours": {"Ga bonded to 1 Ga and 3 Sb": 4}}, "shortest_and_longest_bonds_ang": {"Ga–Sb": [2.61, 2.79], "Ga–Ga": [2.49, 2.5]}, "least_and_greatest_bond_angle_deg": [91, 135]}, "at_the_core": {"ang_from_the_core's_middle": 3.3, "side": "away from the extra half-plane (stretched)", "clean_site's_Voronoi_volume_percent_over_the_crystal's": 6.4, "clean_site's_neighbours": {"Sb": 4}, "electron's_potential_energy_at_the_clean_site_over_the_far_atoms'_eV": 0.1, "nearest_atoms": "4 Sb at 2.64–2.69 Å", "ang_off_its_site": 0.09, "host_atoms_that_moved_over_0.3_bonds": 0, "Lowdin_charge_e": 0.85, "moment_added_to_the_cell_muB": 4.0, "guest's_Hirshfeld_moment_muB": 3.34, "charge_correction_eV": 0.04, "atoms": ["Fe 0.00 0.00 0.00", "Sb -0.79 2.49 -0.41", "Sb -2.48 -0.92 0.11", "Sb 1.44 -0.88 -2.05", "Sb 1.46 -0.92 2.06", "Ga 0.83 3.56 1.38", "Ga 0.33 -0.05 4.29", "Ga 0.34 -0.04 -4.33", "Ga -2.47 -3.58 0.11", "Ga -3.85 -0.11 -2.04", "Ga 1.41 -3.56 -2.10", "Ga 1.42 -3.59 2.21", "Ga -3.82 -0.08 2.28", "Ga 4.02 -0.09 -2.06", "Ga 4.06 -0.13 2.25", "Ga -0.73 3.60 -2.88", "Ga -3.20 3.42 0.15", "Sb 0.88 2.56 3.94"]}, "in_the_perfect_crystal": {"nearest_atoms": "4 Sb at 2.61 Å", "ang_off_its_site": 0.01, "host_atoms_that_moved_over_0.3_bonds": 0, "Lowdin_charge_e": 0.85, "moment_added_to_the_cell_muB": 4.0, "guest's_Hirshfeld_moment_muB": 3.32, "charge_correction_eV": 0.04, "atoms": ["Fe 0.00 0.00 0.00", "Sb 1.23 -0.87 2.13", "Sb 1.23 -0.86 -2.13", "Sb -2.46 -0.87 0.01", "Sb 0.01 2.61 -0.01", "Ga -3.74 -0.01 -2.14", "Ga -1.23 3.54 2.14", "Ga 1.26 -3.50 -2.17", "Ga 3.73 -0.01 2.17", "Ga 0.03 -0.02 4.32", "Ga -3.75 -0.02 2.14", "Ga -2.52 -3.51 0.00", "Ga 0.03 -0.01 -4.32", "Ga 1.27 -3.51 2.19", "Ga 3.73 -0.01 -2.19", "Ga -1.23 3.55 -2.14", "Ga 2.47 3.55 0.00"]}}, "notes_on_the_results": {"doubts": ["Our DFT code warned of gap_may_close in HSE06 and the dielectric-dependent r²SCAN hybrid."]}, "run_times": ["r²SCAN relaxation of the host alone in the dipole's cell, with a search for lower electronic states, in our DFT code (576 atoms): 64 s on one H100.", "a search of a defect's sites and shapes, with the learned potential PET-OMat, 2 runs (576 atoms): 98 to 127 s each on 16 vCPUs (Intel Xeon).", "r²SCAN relaxation of the defect in the dipole's cell, with a search for lower electronic states, in our DFT code, 16 runs (576 atoms): 147 to 288 s each on one H100.", "relaxations with a learned potential, and not DFT, 6 runs (576 atoms): 4 to 7 s each on one shared H100.", "r²SCAN relaxation of the host after the guest has left, in the dipole's cell, with a search for lower electronic states, in our DFT code (576 atoms): 74 s on one H100.", "HSE06 single point of the defect in the dipole's cell, with a search for lower electronic states, in our DFT code, 3 runs (576 atoms): 471 to 514 s each on one H100.", "HSE06 single point of the host alone in the dipole's cell, with a search for lower electronic states, in our DFT code (576 atoms): 132 s on one H100.", "r²SCAN relaxation of carriers that the clean core traps, in the dipole's cell, with a search for lower electronic states, in our DFT code, 2 runs (576 atoms): 65 to 146 s each on one H100.", "HSE06 single point of carriers that the clean core traps, in the dipole's cell, with a search for lower electronic states, in our DFT code (576 atoms): 147 s on one H100.", "dielectric-dependent r²SCAN hybrid single point of the defect in the dipole's cell, with a search for lower electronic states, in our DFT code (576 atoms): 513 s on one H100.", "dielectric-dependent r²SCAN hybrid single point of the host alone in the dipole's cell, with a search for lower electronic states, in our DFT code (576 atoms): 180 s on one H100.", "r²SCAN relaxation of the host alone in the perfect supercell, with a search for lower electronic states, in our DFT code (576 atoms): 57 s on one H100.", "r²SCAN relaxation of the defect in the perfect supercell, with a search for lower electronic states, in our DFT code, 6 runs (576 atoms): 177 to 549 s each on one H100.", "HSE06 single point of the defect in the perfect supercell, with a search for lower electronic states, in our DFT code, which lacked memory, which ended unfinished: 2,263 s on 32 vCPUs (AMD EPYC).", "HSE06 single point of the defect in the perfect supercell, with no search for lower electronic states, in our DFT code (576 atoms): 109 s on one H100.", "HSE06 single point of the defect in the perfect supercell, at another total spin and with no search for lower electronic states, in our DFT code, 2 runs (576 atoms): 110 to 269 s each on one H100.", "HSE06 single point of the host alone in the perfect supercell, with a search for lower electronic states, in our DFT code (576 atoms): 136 s on one H100.", "HSE06 single point of the defect in the perfect supercell, with a search for lower electronic states, in our DFT code (576 atoms): 1,030 s on one H100.", "dielectric-dependent r²SCAN hybrid single point of the defect in the perfect supercell, with a search for lower electronic states, in our DFT code (576 atoms): 667 s on one H100.", "dielectric-dependent r²SCAN hybrid single point of the host alone in the perfect supercell, with a search for lower electronic states, in our DFT code (576 atoms): 161 s on one H100."]}